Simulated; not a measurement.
{"formula": "WTe2", "space_group": "P6_3/mmc", "property": "point defect", "of": {"defect": "Re on W's site"}, "method": {"name": "r²SCAN+rVV10 supercell at one k-point, searched from several starting structures in PBEsol, corrected for its size, and set against HSE06's band edges", "program": "VASP 6.6.1, with our DFT code for the band edges and the permittivity, and pydefect 0.10.1 for the correction", "known_error": "Twenty donors' levels were 0.15 eV from measured ones on average, but the seven deeper than 0.1 eV were 0.4 off and the worst 1.4; formation energies were 0.5 eV off for Schottky and Frenkel pairs, nearly all in halides, and a like calculation of neutral oxygen vacancies was 0.8 eV off."}, "notes": ["Charges from +3 to −1 were calculated, in a supercell of 54 atoms whose images lie 10.6 Å apart. There, at one mean-value k-point, away from Γ, VASP relaxed 18 defect structures with PBEsol, and then, with r²SCAN+rVV10, the best at each charge that the defect held. A relaxation stops, often at its first step in the second functional, once it is predicted to gain under 4 meV more in the first or 8 meV in the second, and that gain is counted. One that runs out of steps may have up to 50 meV left. The size correction (after Kumagai and Oba) uses a static permittivity of 8.3 to 18.5 by axis.", "Where Re has a partly filled d or f shell, its levels are less sure, since r²SCAN misplaces such a shell.", "Each charge's spin was chosen at a k-point that splits degenerate levels, and in PBEsol unless another came close there, so a higher one may be the true one. Only the nearest neighbours are listed, so longer bonds may be left out.", "Spin–orbit coupling is left out, though it is strong in the 5d shell of Re, so any level or spin that involves that shell is less sure.", "The remaining notes are on the crystal's structure and ground state.", "A real form can lie above another if it is made at high pressure or temperature. DFT can also misrank two forms, as r²SCAN puts rutile above anatase, and hcp Co above bcc.", "Without spin–orbit coupling, a narrow gap in r²SCAN+rVV10 of a compound of Sb, Te, Hg or Tl can be too wide as well as too narrow.", "With spin–orbit coupling a gap in r²SCAN+rVV10 is usually too narrow, so it needn't be nearer the real one than the gap without."], "caution": "Some of these results are doubtful; see the notes after them.", "values": {"host_band_gap_eV": 1.24, "stable_charges": null, "transition_levels": [{"charges": "+1/0", "above_valence_band_eV": null, "below_conduction_band_eV": null}, {"charges": "0/-1", "above_valence_band_eV": null, "below_conduction_band_eV": null}], "formation_energy_with_fermi_level_at_valence_band_top_eV": {"+1": 0.31, "0": null, "-1": 2.31}, "formation_energy_with_fermi_level_in_mid_gap_eV": null, "growth_for_these_energies": {"favours_the_defect": "most", "chemical_potentials_from_elements_at_0_K_eV": {"Re": -0.31, "W": 0.0}, "in_equilibrium_with": ["elemental W", "solid Re₂Te₅"]}, "unpaired_electrons": {"+1": 0, "0": 1, "-1": 0}}, "structure": {"cell": {"a": 3.539, "c": 14.212}, "sites": [["W", "2c", "1/3", "2/3", 0.25], ["Te", "4f", "1/3", "2/3", 0.6234]], "relaxed_in": "r²SCAN+rVV10", "starting_structure": "a calculated one from the Materials Project"}, "ground_state": {"method": "r²SCAN+rVV10", "program": "our DFT code", "energy_above_hull_meV_per_atom": 30, "magnetic_order": "none"}, "notes_on_the_results": {"notes": ["Aligned by the mean electrostatic potential, HSE06's valence-band top lies 0.16 eV below r²SCAN+rVV10's, and its conduction-band bottom 0.11 eV above r²SCAN+rVV10's, whose gap is 0.97 eV with the supercell's settings. These values leave out spin–orbit coupling, which narrows the ground state's gap by 0.19 eV. Unless it is said below, a deep level stays put while those edges move, so its depth changes by that edge's shift.", "The charges' crossing (+1/−1) lies 1.00 eV above the valence-band top.", "At a charge of +1, it has 6 Te at 2.70 Å, where W had 6 Te at 2.72 Å. At a charge of −1, it has 6 Te at 2.61 to 2.74 Å and 1 W at 3.17 Å, where W had 6 Te at 2.72 Å, and lies 0.3 Å off the site. At a charge of 0 the defect has the localised electron. 33% of its orbital is on one Re, with 40% in all on three W, up to 6.0 Å away. The Re's 6 bonds to Te, of 2.70 Å, change by between −0.05 and +0.02 Å.", "The following capture's numbers are only for information, and aren't settled, since the energy of one of its two charges isn't. At a charge of 0 the defect can capture a hole from the valence-band top, which frees 0.81 eV. The atoms then move, by 4.3 amu^½ Å in mass-weighted distance, and give 0.19 eV to phonons, so the emission peaks at 0.62 eV. By the forces that set off that motion, the phonons' mean energy is 12 meV, and so the Huang–Rhys factor is 15. That makes the band 0.11 eV wide at half its height in the cold, and 0.24 eV at 300 K. The two states' parabolas cross 0.50 eV up, which is the classical barrier to capture without light. Any error in HSE06's gap passes into these energies.", "At a charge of 0 the electron is loosely trapped. In our tests such ones came out up to 1.1 eV deeper than in HSE06, so that charge's energy and levels aren't settled. That charge may be the lowest in mid-gap, so the energy there isn't settled.", "These numbers aren't settled, and are only for information. The charges that came out stable are +1, 0 and −1. With the Fermi level at the valence-band top, the formation energy came out at 1.11 eV at a charge of 0. A localised carrier's energy is from an orbital of the distorted cell without it, and moves with its band edge from r²SCAN to HSE06. Counted from the valence-band top, the runs put the level (+1/0) at 0.81 eV and the level (0/−1) at 1.19 eV. In mid-gap the formation energy came out at 0.93 eV.", "The remaining notes are on the crystal's structure and ground state.", "The crystal lies 30 meV per atom above another structure of this formula, one from the Materials Project in space group Pmn2_1."]}, "run_times": {"this_property": ["Our DFT code, r²SCAN single point, 2 runs (6 atoms): 4 s (98 k-points) and 4 s (363 k-points) on 4 vCPUs (AMD EPYC 9R45).", "Our DFT code, r²SCAN single point with band energies, 4 runs (6 atoms): from 4 s (98 k-points, bands at 24 k-points) to 9 s (128 k-points, bands at 4 k-points) on 4 vCPUs, summing to 25 s.", "Our DFT code, HSE06 single point with band energies (6 atoms, 128 k-points, bands at 2 k-points): 77 s on 16 vCPUs (Intel Xeon).", "Our DFT code, r²SCAN DFPT Γ-point phonons, permittivity and Born charges with their ground state (6 atoms, 243 k-points, further k-points of its own for the field's response): 71 s on 4 vCPUs (AMD EPYC 9R45).", "pydefect, finite-size charge corrections, 25 runs: 2 to 3 s each on 4 vCPUs (Intel Xeon), summing to 64 s.", "Its runs, timed or not, include those on the perfect crystal, and any on an element, but not those behind its hull of competing phases."]}}